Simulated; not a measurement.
{"material": "amorphous Hf₀.₉Al₀.₁O₁.₁₉N₀.₅₁ on GaP", "family": "amorphous insulators on silicon, germanium and other cubic channels", "design": {"channel": "GaP", "host": "Hf", "guest": "Al", "share": 0.1, "nitrogen": 0.3}, "what": "one cell of amorphous Hf₀.₉Al₀.₁O₁.₁₉N₀.₅₁", "formula": "Al4Hf35N20O46", "method": "Quenched from the melt with the learned potential PET-MAD, which also gave the vibrations, and relaxed with its cell in r²SCAN (our DFT code). The gap with vibrations is from one snapshot, so its difference from the gap at rest is noisy. A gap is at Γ. It passes over one filled level for every 20 anions, and up to as many empty ones that are spread over fewer than ten atoms. The optical permittivity is from r²SCAN in VASP.", "check_against_measurements": {"summary": "This method failed its check, against internal photoemission from one group on 12 channels and photoemission from seven groups on silicon. Between channels, a change in the insulator's conduction edge over the channel's valence edge was 0.68 eV off (root mean square), where 0.5 was allowed and predicting no change gives 0.70. A change of insulator was 0.69 eV off for electrons, against 0.64, and 0.87 for holes, against 0.92. Without silica, both were about twice as far off as predicting no change. Against internal photoemission, the conduction edges of insulators other than silica lay 0.5 eV too low on silicon, on average, and 0.5 eV too high on germanium. Barriers for holes were 0.7 eV too high on average, and Al₂O₃'s and HfO₂'s on silicon 0.9 to 2.3 eV too high. Nine of the alloy channels weren't compared, SiGe among them. The channel's gap, which the barrier for electrons subtracts, is unchecked, as are the density, the permittivity and the bonds.", "properties": {}}, "caveats": ["By our own rule, a cell is partly crystallised if its cations' strongest Bragg peak is over half a perfect crystal's. Glassy ones have 0.15 to 0.4 of it, and some lie between.", "The hybrid's gaps of these glasses can miss those of real films by about 2 eV either way. Silica's is 9.9 eV against a measured 8.9 (Afanas'ev and Stesmans, 2000)."], "quench_ps": 13.8, "partly_crystallised": false, "density_g_cm3": 8.761, "optical_permittivity_zz": 4.763, "gap_ev": {"r2scan": 3.193, "hse06": 4.016, "dielectric_dependent_pbe0": 4.444, "dielectric_dependent_pbe0_with_vibrations": 4.41}, "cations": {"Al": {"anions_around": 4.0, "median_bond_angstrom": 1.795}, "Hf": {"anions_around": 5.914, "median_bond_angstrom": 2.129}}, "largest_force_left_ev_angstrom": 0.049, "structure_from_learned_potential": {"lattice_angstrom": [[11.178, 0.0, 0.0], [0.0, 11.178, 0.0], [0.0, 0.0, 11.178]], "sites_fractional": [["O", 0.417, 0.1212, 0.5463], ["Hf", 0.691, 0.3092, 0.5453], ["Hf", 0.2591, 0.296, 0.2452], ["Hf", 0.8882, 0.336, 0.9961], ["Hf", 0.2563, 0.1019, 0.6226], ["N", 0.8714, 0.3813, 0.5483], ["N", 0.6931, 0.5635, 0.0531], ["Hf", 0.8568, 0.4468, 0.7276], ["O", 0.122, 0.9369, 0.9478], ["O", 0.8549, 0.8537, 0.5202], ["Hf", 0.8015, 0.1112, 0.3122], ["N", 0.1024, 0.3305, 0.3472], ["O", 0.224, 0.4971, 0.2354], ["Hf", 0.1218, 0.777, 0.0571], ["O", 0.1441, 0.998, 0.5115], ["O", 0.7588, 0.1202, 0.1329], ["O", 0.6044, 0.3153, 0.1573], ["O", 0.4842, 0.2673, 0.9419], ["O", 0.6886, 0.6915, 0.557], ["Hf", 0.3408, 0.5578, 0.1117], ["N", 0.67, 0.4746, 0.4347], ["O", 0.2425, 0.9572, 0.7206], ["Hf", 0.5663, 0.3882, 0.3121], ["O", 0.9704, 0.8426, 0.7152], ["O", 0.5738, 0.7406, 0.3296], ["N", 0.1146, 0.2233, 0.5819], ["O", 0.0021, 0.5458, 0.4182], ["Hf", 0.065, 0.3939, 0.528], ["O", 0.4444, 0.5403, 0.9494], ["N", 0.684, 0.177, 0.6698], ["O", 0.4209, 0.7258, 0.136], ["Hf", 0.5774, 0.0399, 0.6241], ["Hf", 0.3068, 0.242, 0.9588], ["Hf", 0.5652, 0.551, 0.5898], ["N", 0.4426, 0.6526, 0.6839], ["O", 0.7137, 0.3104, 0.9675], ["O", 0.7984, 0.7619, 0.113], ["O", 0.9962, 0.7365, 0.9264], ["Hf", 0.2244, 0.9146, 0.3523], ["O", 0.6671, 0.0502, 0.926], ["Hf", 0.046, 0.4944, 0.2543], ["O", 0.0543, 0.8618, 0.3631], ["O", 0.2076, 0.6322, 0.7408], ["N", 0.3116, 0.7889, 0.4574], ["N", 0.5979, 0.8748, 0.0644], ["O", 0.877, 0.2781, 0.7956], ["Hf", 0.7759, 0.9441, 0.0775], ["Al", 0.4585, 0.8291, 0.3987], ["O", 0.2103, 0.1826, 0.1051], ["Hf", 0.4598, 0.109, 0.3602], ["Hf", 0.3022, 0.6432, 0.5706], ["Hf", 0.0647, 0.2445, 0.7812], ["N", 0.4048, 0.3094, 0.3563], ["O", 0.504, 0.3704, 0.5812], ["Hf", 0.794, 0.0982, 0.7911], ["Hf", 0.8257, 0.5622, 0.4781], ["O", 0.8696, 0.9608, 0.9194], ["Hf", 0.5968, 0.169, 0.0462], ["O", 0.3552, 0.0518, 0.9732], ["O", 0.4878, 0.0974, 0.1703], ["Hf", 0.9795, 0.9676, 0.5785], ["Hf", 0.9258, 0.8009, 0.2633], ["O", 0.3424, 0.3699, 0.0927], ["N", 0.2543, 0.1121, 0.341], ["N", 0.0017, 0.1919, 0.9631], ["Hf", 0.0658, 0.0751, 0.0789], ["Hf", 0.1049, 0.5363, 0.8632], ["O", 0.0529, 0.4235, 0.7145], ["N", 0.7828, 0.9335, 0.2836], ["Al", 0.3402, 0.9623, 0.8406], ["O", 0.8865, 0.6108, 0.6473], ["O", 0.0346, 0.6713, 0.1812], ["Hf", 0.7984, 0.7736, 0.6895], ["Hf", 0.4139, 0.918, 0.0982], ["Hf", 0.6047, 0.6978, 0.1539], ["Al", 0.9974, 0.8879, 0.8625], ["Hf", 0.3617, 0.6649, 0.8484], ["Hf", 0.5789, 0.4346, 0.0203], ["N", 0.5647, 0.9464, 0.461], ["N", 0.217, 0.6311, 0.9894], ["N", 0.7099, 0.938, 0.7116], ["O", 0.8123, 0.6859, 0.3438], ["Hf", 0.0819, 0.1548, 0.3976], ["O", 0.9693, 0.076, 0.7248], ["N", 0.7149, 0.7325, 0.8474], ["Hf", 0.5954, 0.8802, 0.8667], ["N", 0.408, 0.8281, 0.9096], ["N", 0.6479, 0.2084, 0.3868], ["O", 0.2443, 0.1849, 0.7905], ["O", 0.975, 0.9098, 0.1225], ["Al", 0.3761, 0.3997, 0.493], ["O", 0.9351, 0.4065, 0.1525], ["O", 0.1728, 0.374, 0.9025], ["O", 0.4784, 0.9961, 0.7643], ["O", 0.2382, 0.4642, 0.5434], ["Hf", 0.7053, 0.8343, 0.4206], ["O", 0.9822, 0.126, 0.2399], ["O", 0.4084, 0.9321, 0.2885], ["Hf", 0.8229, 0.6518, 0.9666], ["O", 0.4265, 0.5513, 0.4632], ["O", 0.2256, 0.885, 0.1623], ["O", 0.5106, 0.5221, 0.1898], ["O", 0.9123, 0.0918, 0.4611], ["O", 0.6828, 0.4599, 0.6957], ["N", 0.9221, 0.4991, 0.905]]}, "structure_after_r2scan": {"lattice_angstrom": [[11.189, 0.049, 0.034], [0.049, 11.024, -0.063], [0.034, -0.063, 11.328]], "sites_fractional": [["O", 0.4119, 0.1193, 0.5468], ["Hf", 0.6936, 0.3085, 0.5453], ["Hf", 0.2624, 0.2949, 0.2458], ["Hf", 0.8846, 0.3379, 0.9968], ["Hf", 0.2542, 0.0954, 0.6253], ["N", 0.8727, 0.3811, 0.5503], ["N", 0.6907, 0.5629, 0.0463], ["Hf", 0.8557, 0.4494, 0.7276], ["O", 0.1205, 0.9386, 0.9471], ["O", 0.8529, 0.8605, 0.5227], ["Hf", 0.8045, 0.112, 0.3102], ["N", 0.106, 0.3312, 0.3502], ["O", 0.2217, 0.4948, 0.2291], ["Hf", 0.1208, 0.7783, 0.0553], ["O", 0.1431, 0.9947, 0.5111], ["O", 0.7597, 0.1189, 0.1331], ["O", 0.6089, 0.3134, 0.1579], ["O", 0.4849, 0.2636, 0.9434], ["O", 0.6903, 0.6937, 0.5564], ["Hf", 0.3413, 0.5581, 0.1109], ["N", 0.6724, 0.475, 0.4335], ["O", 0.2416, 0.9493, 0.7226], ["Hf", 0.5687, 0.3861, 0.3132], ["O", 0.9706, 0.8436, 0.7131], ["O", 0.577, 0.7406, 0.3289], ["N", 0.1142, 0.222, 0.5848], ["O", 0.0018, 0.5444, 0.4181], ["Hf", 0.0669, 0.3958, 0.5314], ["O", 0.4442, 0.5393, 0.9495], ["N", 0.6844, 0.1768, 0.6688], ["O", 0.4217, 0.7263, 0.1383], ["Hf", 0.5738, 0.0398, 0.6276], ["Hf", 0.3062, 0.243, 0.9589], ["Hf", 0.565, 0.5542, 0.5891], ["N", 0.4426, 0.6576, 0.6845], ["O", 0.7118, 0.3037, 0.9652], ["O", 0.7982, 0.7589, 0.1147], ["O", 0.0011, 0.7336, 0.9214], ["Hf", 0.2247, 0.9124, 0.3503], ["O", 0.667, 0.0483, 0.9278], ["Hf", 0.0455, 0.4918, 0.256], ["O", 0.0571, 0.8568, 0.3567], ["O", 0.2087, 0.6326, 0.7421], ["N", 0.3132, 0.7918, 0.4584], ["N", 0.5983, 0.8743, 0.0627], ["O", 0.8767, 0.2803, 0.7961], ["Hf", 0.777, 0.9432, 0.0746], ["Al", 0.46, 0.8277, 0.3983], ["O", 0.2068, 0.1878, 0.1028], ["Hf", 0.4631, 0.106, 0.3628], ["Hf", 0.3021, 0.6487, 0.5739], ["Hf", 0.0645, 0.2458, 0.7816], ["N", 0.4061, 0.3097, 0.3568], ["O", 0.5053, 0.3714, 0.5786], ["Hf", 0.7904, 0.1031, 0.7956], ["Hf", 0.8266, 0.5628, 0.4786], ["O", 0.8678, 0.9551, 0.9168], ["Hf", 0.5942, 0.1653, 0.0498], ["O", 0.3548, 0.0527, 0.975], ["O", 0.4837, 0.098, 0.173], ["Hf", 0.9781, 0.9734, 0.5799], ["Hf", 0.9265, 0.7989, 0.2601], ["O", 0.3499, 0.3682, 0.0938], ["N", 0.2524, 0.1114, 0.3375], ["N", 0.9987, 0.1924, 0.9631], ["Hf", 0.0646, 0.0777, 0.0788], ["Hf", 0.104, 0.5413, 0.8629], ["O", 0.0521, 0.4254, 0.7155], ["N", 0.7838, 0.9338, 0.2837], ["Al", 0.3382, 0.9622, 0.8423], ["O", 0.8881, 0.6117, 0.6461], ["O", 0.0346, 0.6682, 0.1764], ["Hf", 0.7991, 0.7763, 0.6888], ["Hf", 0.4122, 0.9186, 0.0997], ["Hf", 0.6055, 0.6969, 0.1538], ["Al", 0.9992, 0.8881, 0.859], ["Hf", 0.3616, 0.6636, 0.8492], ["Hf", 0.576, 0.4304, 0.0217], ["N", 0.564, 0.949, 0.4614], ["N", 0.2192, 0.6313, 0.9883], ["N", 0.7051, 0.9393, 0.7148], ["O", 0.8154, 0.6871, 0.3453], ["Hf", 0.0826, 0.1555, 0.3968], ["O", 0.9666, 0.0773, 0.7282], ["N", 0.7174, 0.7315, 0.8452], ["Hf", 0.5939, 0.8785, 0.8671], ["N", 0.4073, 0.8275, 0.9125], ["N", 0.647, 0.209, 0.3848], ["O", 0.2421, 0.1791, 0.7926], ["O", 0.973, 0.9097, 0.1202], ["Al", 0.377, 0.4015, 0.4928], ["O", 0.9345, 0.4046, 0.1537], ["O", 0.1735, 0.3753, 0.901], ["O", 0.4754, 0.9978, 0.7672], ["O", 0.2394, 0.466, 0.546], ["Hf", 0.7067, 0.8368, 0.4204], ["O", 0.9829, 0.1273, 0.2403], ["O", 0.4095, 0.9295, 0.2894], ["Hf", 0.8218, 0.6522, 0.9657], ["O", 0.4264, 0.5555, 0.4666], ["O", 0.2262, 0.8861, 0.159], ["O", 0.5129, 0.5216, 0.1882], ["O", 0.9113, 0.0954, 0.4604], ["O", 0.683, 0.4605, 0.6911], ["N", 0.9212, 0.4988, 0.9047]]}, "run_times": ["r²SCAN and HSE06 on the channel's crystal in our DFT code (8 atoms): 15 s on 16 vCPUs (AMD EPYC).", "melt, quench and vibrations of the glass with PET-MAD, 6 runs (105 atoms): 884 to 3,028 s each on 4 vCPUs (AMD EPYC, Intel Xeon).", "r²SCAN relaxation of the glass in our DFT code, 6 runs (105 atoms): 165 to 512 s each on 16 vCPUs (AMD EPYC, Intel Xeon).", "levels of the glass in our DFT code, once with HSE06 and twice with dielectric-dependent PBE0, 6 runs (105 atoms): 536 to 952 s each on 16 vCPUs (AMD EPYC, Intel Xeon).", "melt and quench of the insulator on the channel with PET-MAD, 10 runs (225 atoms): 927 to 1,206 s each on 16 vCPUs (AMD EPYC).", "r²SCAN relaxation of the stack in our DFT code, 10 runs (225 atoms): 258 to 734 s each on 16 vCPUs (AMD EPYC, Intel Xeon)."]}